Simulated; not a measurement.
{"formula": "Ni6CuAl5", "space_group": "Immm", "property": "relaxed structure and formation energy", "method": {"name": "r²SCAN", "program": "dft", "known_error": "On alloys and other crystals with few anions or none in our tests, it missed measured formation enthalpies by 0.05 eV per atom and volumes by 1.5% on average. Its competing phases and elements may have used any of our builds. Put on one zero, their energies agreed within 0.13 meV per atom in nine of ten, but about one magnetic run in fifty ended in another state."}, "notes": ["A learned potential took the relaxation's first steps, and DFT finished it. No distortion of lower symmetry was looked for, except any that an order of spins or orbitals brings, so the crystal may be unstable against one.", "The hull is built from a list of measured and predicted phases of these elements, in the same method. Most of those were relaxed by a learned potential and then loosely by DFT, which in a few left the potential's cell as it was.", "In our tests the cohesive energies of 22 transition metals missed by 0.4 eV per atom on average, and a compound carries its elements' errors in proportion.", "The states at the Fermi level are averaged over about 0.1 eV.", "A label such as Ni1 counts that element's sites, in the structure's order.", "The formation energy is relative to ferromagnetic fcc Ni, fcc Cu and fcc Al.", "Our list of phases has no other structure of this formula, so none was compared."], "values": {"formation_energy_eV_per_atom": -0.573, "energy_above_hull_meV_per_atom": 7, "cohesive_energy_eV_per_atom": 4.72, "band_gap_eV": 0.0, "states_at_fermi_level_per_eV_per_atom": 0.47, "unenhanced_sommerfeld_coefficient_mJ_per_K2_per_mol_of_atoms": 1.1, "density_g_per_cm3": 6.58, "volume_Å3_per_atom": 11.58, "magnetic_order": "none", "dimensions_of_bonding": 3, "is_polar": false, "nearest_neighbours_Å": {"Ni–Al": 2.44, "Ni–Cu": 2.49}, "neighbours": {"Ni1": "6 Al (2 at 2.44, 2 at 2.45 and 2 at 2.46 Å), 2 Cu at 2.49 Å and 5 Ni (1 at 2.80 and 4 at 2.85 Å)", "Ni2": "7 Al at 2.45 to 2.49 Å, 1 Cu at 2.50 Å and 6 Ni (2 at 2.80, 3 at 2.85 and 1 at 2.93 Å)", "Cu": "8 Ni (4 at 2.49 and 4 at 2.50 Å) and 6 Al (4 at 2.79 and 2 at 2.89 Å)", "Al1": "8 Ni (4 at 2.44 and 4 at 2.48 Å), 4 Al at 2.84 Å and 2 Cu at 2.89 Å", "Al2": "8 Ni (2 at 2.45, 4 at 2.48 and 2 at 2.49 Å), 2 Cu at 2.79 Å and 4 Al (2 at 2.86 and 2 at 2.89 Å)", "Al3": "8 Ni (2 at 2.45 and 6 at 2.46 Å) and 6 Al (2 at 2.84, 2 at 2.86 and 2 at 2.89 Å)"}, "lowest_mixture_of_other_formulas": [{"formula": "NiAl", "space_group": "Pm-3m", "share_of_atoms": 0.583, "formation_energy_eV_per_atom": -0.676, "structure_is_from": "the Materials Project"}, {"formula": "Ni5Al3", "space_group": "Cmmm", "share_of_atoms": 0.333, "formation_energy_eV_per_atom": -0.559, "structure_is_from": "the Materials Project"}, {"formula": "Cu", "share_of_atoms": 0.083}], "energy_above_that_mixture_meV_per_atom": 7}, "structure": {"cell": {"a": 4.003, "b": 5.773, "c": 12.025}, "sites": [["Ni", "4g", 0, 0.2574, 0], ["Ni", "8l", 0, 0.2466, 0.3314], ["Cu", "2b", 0, 0.5, 0.5], ["Al", "2c", 0.5, 0.5, 0], ["Al", "4i", 0, 0, 0.162], ["Al", "4j", 0.5, 0, 0.3322]], "relaxed_in": "r²SCAN", "before_relaxation": {"source": "a calculated one from the Alexandria database", "space_group": "Immm", "cell": {"a": 4.035, "b": 5.868, "c": 12.108}, "sites": [["Ni", "4g", 0, 0.2603, 0], ["Ni", "8l", 0, 0.2455, 0.331], ["Cu", "2b", 0, 0.5, 0.5], ["Al", "2c", 0.5, 0.5, 0], ["Al", "4i", 0, 0, 0.1607], ["Al", "4j", 0.5, 0, 0.3317]]}}, "notes_on_the_results": {"notes": ["The relaxed crystal is itself among the listed phases, one from Alexandria.", "No lower state came from starting with parallel or opposed spins."]}, "run_times": {"relaxation_and_ground_state": ["The learned potential PET-OMat, first guess at the structure, which DFT may not use (12 atoms): 16 s on 4 vCPUs (AMD EPYC).", "r²SCAN single point, 9 runs (12 atoms): from 10 s (240 k-points, light settings) to 24 s (240 k-points, spin-polarised, light settings) on 4 vCPUs (AMD EPYC), summing to 2.7 min.", "r²SCAN single point, 2 runs (24 atoms, 120 k-points, spin-polarised, light settings): 17 s each on 16 vCPUs (AMD EPYC).", "r²SCAN relaxation, 2 runs (12 atoms): 10 s (243 k-points, 6 steps) and 11 s (576 k-points, 5 steps) on 16 vCPUs (AMD EPYC).", "r²SCAN single point with band energies (12 atoms, 320 k-points, bands at 249 k-points): 12 s on 16 vCPUs (AMD EPYC).", "Together these used 30 vCPU-minutes."]}}